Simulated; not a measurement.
{"property": "adsorption energy", "adsorbate": "Ta(NMe2)5", "adsorbate_name": "pentakis(dimethylamido)tantalum", "adsorbate_formula": "C10H30N5Ta", "surface": "Mo(110), with half a layer of O in threefold hollows (2×1)", "series": ["Adsorption of compounds of Ta on Mo(110), with half a layer of O in threefold hollows (2×1), changing the ligands", "Adsorption of Ta(NMe2)5 on metals with adsorbed O, changing the metal, with its usual cover of O", "Adsorption of Ta(NMe2)5 on the metals, nitrides and oxides that meet in selective deposition, changing the surface"], "definition": "The energy of the slab with one adsorbate, less those of the relaxed clean slab and the free adsorbate, so that a negative one means binding. It has no zero-point, thermal or spin–orbit term.", "method": "Plane-wave PAW DFT, with a dipole correction and Gaussian smearing of 0.2 eV, extrapolated to none. r²SCAN+rVV10 relaxed the slabs at a cutoff of 570 eV with a Γ-centred 3×3 mesh. rev-vdW-DF2 and vdW-DF2 each relaxed the lowest structure and its references again, with no search of its own (so a looser form may be lower in it) and with the slab scaled to its own lattice, at 510 eV (570 for vdW-DF2). The free adsorbate is in a box, at Γ with 0.01 eV of smearing, relaxed from a conformer that the learned potential OrbMol chose. The DFT code's cutoffs are the middle of a smooth edge, and its single points have its search for lower electronic states. The slab's runs have no spin.", "slab": "The slab was cut from the bulk crystal, with 4 atomic layers. The lowest 2 are held at the bulk's places. Its cell has 64 Mo and 8 O, and one adsorbate on one side, which is 0.89 per nm².", "search": "The learned potential PET-MAD with D3 and another learned potential proposed poses from 240 starts and 48 further moves. DFT took a few steps in 10 trials, and went on to relax 6. The search was for the whole molecule, and didn't look for its reactions, whose products may lie much lower. Starts were put in contact, so a barrier may lie between the gas and a structure here.", "known_errors": "This sort of face wasn't checked against measurements. On others r²SCAN+rVV10 mostly bound small adsorbates too strongly, with mean errors of 23% for atoms, radicals and CO on bare metals, 31% for other molecules there and 41% on bare conducting compounds. Against the RPA on its own structures, on Cu, Ru, Mo and TiN, r²SCAN+rVV10 bound molecules more strongly by 0.42 eV on average (44%, in 38 cases), and atoms and radicals by 0.45 eV (12%, in 17). rev-vdW-DF2 did so by 21% and 13%. In 70 random cases, two searches that were at least as thorough as this one differed by over 0.05 eV in five (by up to 1.2 eV, or about 50%), and in a sixth only one of them found a minimum with the molecule whole. So a lower structure is missed in a few per cent or more. In 25 cases, 1.3 to 2 times the area moved the energy by 0.02 eV on average (1%), and 0.19 at most. On ten metallic faces two more held layers moved CO's and O's energies by 0.06 eV on average (2%), and by 0.13 at most.", "notes": ["The pattern of O is borrowed from W(110)."], "adsorption_energy_eV": {"r²SCAN+rVV10": -1.45, "rev-vdW-DF2": -1.21, "vdW-DF2": -1.06}, "agreement": "The 3 functionals agree on the sign. They span 0.39 eV, or 27% of r²SCAN+rVV10's value.", "lower_product_from_another_start": {"about": "So in r²SCAN+rVV10 the whole adsorbate is at best metastable. The barrier to this wasn't calculated and may be high, and other products may lie lower.", "binding": "It is split into C8H24N4Ta (bonded to the surface's Mo and O) and C2H6N (bonded to the surface's Mo). Within the adsorbate 1 Ta–N bond opened.", "energy_from_the_same_zero_eV": {"r²SCAN+rVV10": -2.4, "rev-vdW-DF2": -1.86, "vdW-DF2": -0.96}}, "log10_of_the_desorption_rate_per_s": {"about": "Only an estimate, which takes the binding energy for the barrier. Its prefactor of 1e16 per second is assumed, and could be off by two or three powers of ten. Each 0.1 eV of error in the energy is about another, and r²SCAN+rVV10 mostly binds too strongly, so the true rate is probably higher, and may lie outside the range. A reaction may come first.", "150 °C": {"r²SCAN+rVV10": -1, "range_over_the_functionals": [-1, 3]}, "300 °C": {"r²SCAN+rVV10": 3, "range_over_the_functionals": [3, 7]}}, "in_r²SCAN+rVV10": {"geometry": {"about": "A bond here is a distance within 0.4 Å of the sum of two covalent radii, or 0.3 Å with H, and a partial one within about 0.7 Å.", "binding": "Its H is near enough to the surface's Mo for a long or partial bond.", "bonds_to_the_surface": {"adsorbate H (which had bonds to 1 C) to surface Mo (which had 1 O among its neighbours)": {"ang": [2.33], "bond_index_ICOBI": [0.05]}}, "height_of_its_lowest_C_over_the_outermost_O_ang": 2.01, "its_most_changed_bonds_free_and_adsorbed_ang": {"Ta–N": [[2.026, 2.057], [2.027, 2.049], [1.985, 1.98], [2.042, 2.043]], "C–H": [[1.102, 1.131], [1.1, 1.122], [1.101, 1.11], [1.101, 1.109]], "C–N": [[1.444, 1.424], [1.448, 1.432], [1.444, 1.454], [1.448, 1.454]]}, "largest_move_in_the_slab_but_for_H_ang": {"O": 0.04}, "shortest_distance_to_its_periodic_images_ang": 3.58}, "parts_of_the_energy_eV": {"straining_the_slab": 0.04, "straining_the_adsorbate": 0.14, "between_its_periodic_images_without_the_slab": -0.05, "joining_the_two_in_those_shapes": -1.58}, "rVV10's_term_within_the_whole_eV": -1.04, "bader_charges_e": {"net_on_the_adsorbate's_atoms": 0.15, "at_its_closest_bonds_before_and_after": {"adsorbate H (which had bonds to 1 C)": [-0.03, -0.08], "surface Mo (which had 1 O among its neighbours)": [0.37, 0.39]}}, "dipole_of_the_free_adsorbate_debye": 0.68, "work_function_clean_and_covered_eV": [5.17, 3.81], "d_band_centre_of_the_clean_site_from_the_fermi_level_eV": {"Mo": -0.37}, "other_relaxed_structures": [{"binding": "Its H is near enough to the surface's Mo for a long or partial bond.", "closest_bonds": ["adsorbate H (which had bonds to 1 C) to surface Mo (which had 1 O among its neighbours), 2.37 Å"], "energy_from_the_same_zero_eV": -1.42}, {"binding": "Its Ta is bonded to 1 O of the surface; 1 of its N is bonded to 1 Mo of the surface.", "closest_bonds": ["adsorbate Ta (which had bonds to 5 N) to surface O (which had bonds to 3 Mo), 2.24 Å", "adsorbate N (which had bonds to 2 C and 1 Ta) to surface Mo (which had 2 O among its neighbours), 2.40 Å"], "energy_from_the_same_zero_eV": -1.24}], "structure": {"about": "In Å, from the slab's nearest atom, with z along the outward normal.", "cell_ang": [[10.891, 0.0, 0.0], [-3.63, 10.268, 0.0], [0.0, 0.0, 32.0]], "adsorbate": ["Ta 1.05 2.08 4.78", "C 0.79 -1.01 4.58", "N 0.32 0.28 4.10", "C -0.73 0.10 3.16", "H 1.13 -1.65 3.75", "H 1.62 -0.90 5.28", "H -0.02 -1.55 5.09", "H -1.14 1.05 2.82", "H -1.55 -0.54 3.54", "H -0.37 -0.47 2.25", "C 4.03 1.96 5.20", "N 2.92 1.32 4.51", "C 3.44 0.33 3.59", "H 4.59 1.22 5.80", "H 3.68 2.75 5.87", "H 4.75 2.40 4.50", "H 2.64 -0.18 3.07", "H 4.07 -0.41 4.10", "H 4.10 0.80 2.83", "C -1.37 3.81 3.61", "N -0.83 2.84 4.53", "C -1.93 2.17 5.22", "H -0.57 4.34 3.09", "H -2.01 4.54 4.13", "H -2.00 3.33 2.84", "H -2.51 2.89 5.81", "H -1.56 1.39 5.89", "H -2.63 1.71 4.51", "C 1.81 1.12 7.57", "N 1.05 2.05 6.76", "C 0.29 2.97 7.59", "H 2.41 0.47 6.95", "H 1.14 0.50 8.19", "H 2.48 1.66 8.25", "H 0.97 3.58 8.21", "H -0.32 3.63 6.99", "H -0.37 2.41 8.28", "C 2.84 4.14 3.25", "N 1.77 3.90 4.16", "C 1.27 5.17 4.67", "H 3.25 3.21 2.85", "H 2.50 4.75 2.37", "H 3.66 4.72 3.69", "H 2.07 5.70 5.20", "H 0.94 5.82 3.85", "H 0.44 5.02 5.35"], "nearest_atoms_of_the_slab": ["Mo 0.00 0.00 0.00", "O 0.53 3.40 1.13", "O 2.33 -1.72 1.15", "O 1.46 0.88 1.14", "O -0.39 5.98 1.16", "Mo 3.64 5.15 -0.03", "Mo 1.04 5.04 0.03", "Mo 2.86 -0.09 0.02", "O -3.10 -1.72 1.15", "O 5.06 5.98 1.15", "Mo -2.60 -0.09 0.02", "Mo -0.90 2.59 -0.05", "O 5.96 3.41 1.16", "Mo 1.95 2.47 0.00", "Mo 4.55 2.59 -0.05", "O 6.88 0.85 1.15", "Mo 5.45 0.02 -0.03", "Mo -3.49 2.47 0.03", "Mo 0.92 -2.55 -0.04", "Mo -1.68 -2.66 0.03", "Mo -1.81 5.15 -0.03", "Mo 2.73 7.72 -0.03"]}}, "as_the_other_functionals_relaxed_it": {"rev-vdW-DF2": {"lattice_longer_by_percent": 0.1, "distance_from_its_H_to_Mo_ang": 2.34}, "vdW-DF2": {"lattice_longer_by_percent": 2.7, "binding": "No atom of it is within bonding distance of the surface, and it has no ordinary hydrogen bond.", "distance_from_its_H_to_Mo_ang": 2.67}}, "orbital_levels_from_the_vacuum_eV": {"about": "An empty level within 1.2 eV of the vacuum is left out.", "r²SCAN+rVV10": {"free_adsorbate": {"highest_filled": -4.47}}}, "runs_below": "They are those on the slab with its adsorbate, and any that ran out of memory. The references' had like inputs, and are left out with their warnings. The first steps were stopped after six on purpose, which the DFT code can call a failure.", "run_times": ["run in the DFT code that needed more memory, 13 runs: 79 to 528 s each on 8 vCPUs (AMD EPYC, Intel Xeon).", "relaxations with a learned potential, and not DFT (118 atoms): 35 s on one shared H100.", "search for poses with the learned potential PET-MAD-S 1.6.0 and D3 (118 atoms): 2,741 s on 16 vCPUs (AMD EPYC).", "r²SCAN+rVV10 first steps from several poses in the DFT code, 3 runs (118 atoms): 1,347 to 3,436 s each on 16 vCPUs (Intel Xeon).", "r²SCAN+rVV10 relaxation, 6 runs (118 atoms): 917 to 3,114 s each on 16 vCPUs (AMD EPYC, Intel Xeon).", "r²SCAN+rVV10 single point, 4 runs (118 atoms): 580 to 1,504 s each on 16 vCPUs (Intel Xeon).", "rev-vdW-DF2 relaxation, 2 runs (118 atoms): 924 to 1,239 s each on 8 vCPUs (AMD EPYC, Intel Xeon).", "rev-vdW-DF2 single point, 2 runs (118 atoms): 121 to 140 s each on 16 vCPUs (Intel Xeon).", "vdW-DF2 relaxation, 2 runs (118 atoms): 955 to 1,386 s each on 16 vCPUs (Intel Xeon).", "vdW-DF2 single point, 2 runs (118 atoms): 90 to 111 s each on 16 vCPUs (AMD EPYC)."]}